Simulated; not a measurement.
{"formula": "LiTlCuF6", "space_group": "C2/c", "property": "magnetic ordering temperature, exchange couplings and magnons", "method": {"name": "r²SCAN+U (U = 3 eV on Cu) fit to collinear orders' energies, with a classical Monte Carlo", "program": "The DFT code and UppASD 6.0.2", "known_error": "Our tests had too few crystals with such spins to give its error."}, "notes": ["These values belong to the calculated collinear order, which may well not be the real one, and another order would have others.", "The couplings are from the energies of collinear orders, with the relaxed crystal held. 15 runs were made, in cells of up to 36 atoms. The k-meshes have 24 to 48 points.", "The Curie–Weiss temperature is much rougher than an ordering temperature, and can have the wrong sign where couplings compete.", "With the same couplings, quantum spins S would have mean-field and Curie–Weiss temperatures (S + 1)/S times as large as these classical ones.", "With a U the couplings and magnons may still be too strong. Classical spins order too low, which can hide that in the temperature.", "The values leave out spin–orbit coupling.", "The remaining notes are on the crystal's structure and ground state.", "In our tests on five chlorides and bromides, the gap in r²SCAN with a U was up to 1.5 eV too narrow. We have tested no fluoride, whose gap may be several eV too narrow.", "r²SCAN+U can choose the wrong magnetic order, or give one to a crystal that really has none.", "Where Cu is beyond divalent, the gap and the moments can be false: r²SCAN with a U gave both to LaCuO₃, whose films are paramagnetic metals (Wang et al., arXiv:2504.07369, 2025).", "With a U, an order of the d orbitals can distort a crystal far more than it really does."], "caution": "Some of these results are doubtful; see the notes after them.", "values": {"neel_temperature_K": null}, "structure": {"cell": {"a": 5.022, "b": 9.06, "c": 9.512, "beta": 91.33}, "sites": [["Li", "4e", 0, 0.3383, 0.25], ["Tl", "4a", 0, 0, 0], ["Cu", "4e", 0, 0.668, 0.25], ["F", "8f", 0.1576, 0.4976, 0.1332], ["F", "8f", 0.1768, 0.17, 0.63], ["F", "8f", 0.1832, 0.1751, 0.1388]], "relaxed_in": "r²SCAN+U (U = 3 eV on Cu)", "starting_structure": "a calculated one from the Alexandria database"}, "ground_state": {"method": "r²SCAN+U", "program": "dft", "energy_above_hull_meV_per_atom": 18, "magnetic_order": "antiferromagnetic", "kind_of_order_is_decided_in_this_method": false}, "notes_on_the_results": {"notes": ["Without a U, this fit gave KCuF₃ five times its measured temperature, so with spins on Cu none of the figures below is given as a value.", "They are fitted to E = −Σ J e·e over pairs of unit vectors, so a positive J favours parallel spins. There are 6 couplings, out to 7.5 Å, which take in those of longer bonds. The fit misses the energies by 0.00 meV per spin, where those energies span 0.52 meV per spin. The spins are Cu 1.0 μB, by the orders' net moments.", "The chief couplings in meV, each with the first atom's number of such neighbours and how their spins lie: Cu–Cu −0.10 (2 at 5.02 Å, parallel), +0.05 (4 at 5.18 Å, parallel), −0.11 (2 at 5.53 Å, opposed), −0.06 (2 at 5.63 Å, opposed), −0.07 (2 at 5.65 Å, opposed), 0.00 (2 at 7.48 Å, opposed).", "All of one atom's couplings add up to: Cu +0.46 meV. In such a sum each counts as positive where it favours this order. In the model, parallel spins lie 0.48 meV per spin above this order, with the structure held.", "Cooled in UppASD, the model ends in a spiral or canted state, 0.03 meV per spin below this order. That gain is 12.0% of the cooled state's energy. In that state the Cu–Cu pairs at 5.02 Å that are parallel in this order have a mean cosine of −0.31, and the Cu–Cu pairs at 5.18 Å that are parallel in this order have a mean cosine of +0.59.", "In a classical Monte Carlo (UppASD) the cooled state orders at 1.2 K, against 2.0 K in mean field. That state isn't the collinear order that was calculated. The Curie–Weiss temperature is −2.0 K for these classical spins.", "The remaining notes are on the crystal's structure and ground state.", "The crystal's relaxation began in space group P-31c with 18 atoms in the primitive cell, and didn't keep that symmetry.", "The magnetic order is undecided, since the lowest states are too close to rank with confidence.", "The gap depends on the order: in r²SCAN+U and on the same k-points, another state, with a net moment of 1.0 μB per formula unit, has a gap that is 0.11 eV narrower."]}, "run_times": {"this_property": ["r²SCAN+U single point, 2 runs (18 atoms, 48 k-points, spin-polarised): 19 to 27 s each on 4 vCPUs (Intel Xeon).", "r²SCAN+U single point, 13 runs (36 atoms, spin-polarised): from 10 s to 29 s (both of those: 36 k-points) on 16 vCPUs, summing to 3.6 min.", "UppASD, classical Heisenberg Monte Carlo temperature scan with the model's ground state (2 spins and 14 couplings per cell, supercells of some thousands of spins): 47 s on 16 vCPUs (AMD EPYC).", "Together these used 73 vCPU-minutes."]}}